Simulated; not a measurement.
{"formula": "Nb6NiSn2", "space_group": "P-62m", "property": "electric field gradients and quadrupole couplings", "method": {"name": "r²SCAN", "program": "our DFT code", "known_error": "In our tests on 74 crystals, 83 quadrupole couplings of various elements lay typically 10% from the measured ones, and within 25% four times in five, though small ones can be far off."}, "notes": ["The gradients are for atoms at rest. Vzz is the tensor's principal value of largest size. A coupling is the size of eQVzz/h, for the isotope's tabulated quadrupole moment Q (Stone, IAEA, INDC(NDS)-0833, 2021). A site's number counts its element's sites in the structure's order.", "Spin–orbit coupling is left out, which can move the gradients at and beside Sn. In our tests it moved some heavy elements' by next to nothing, and Bi's in Bi₂Se₃ by over half.", "The gradient at Ni is less sure than the known error says. In our repeats of gradients over 0.3 × 10²¹ V/m² that passed our other checks, our DFT code's and VASP's sizes differed by over a quarter at 17 of 48 sites of Ni and 12 of 44 of Ir, against 4% of all others."], "caution": "Some of these results are doubtful; see the notes after them.", "values": {"sites": {"Nb1": {"Vzz_1e21_V_per_m2": 7.28, "asymmetry": 0.2, "Vzz_axis": "at right angles to c", "isotope": "93Nb", "quadrupole_coupling_size_MHz": 56.4, "highest_NQR_line_MHz": 9.36}, "Nb2": {"Vzz_1e21_V_per_m2": -1.1, "asymmetry": 0.85, "Vzz_axis": "along c", "isotope": "93Nb", "quadrupole_coupling_size_MHz": 8.51, "highest_NQR_line_MHz": 1.33}, "Ni": {"Vzz_1e21_V_per_m2": -1.98, "asymmetry": 0.0, "isotope": "61Ni", "quadrupole_coupling_size_MHz": 7.78, "highest_NQR_line_MHz": 3.89}, "Sn": {"Vzz_1e21_V_per_m2": 12.1, "asymmetry": 0.0}}}, "structure": {"cell": {"a": 7.398, "c": 3.479}, "sites": [["Nb", "3f", 0.3818, 0, 0], ["Nb", "3g", 0.7587, 0, 0.5], ["Ni", "1a", 0, 0, 0], ["Sn", "2d", "1/3", "2/3", 0.5]], "relaxed_in": "r²SCAN", "starting_structure": "a calculated one from the Alexandria database"}, "ground_state": {"method": "r²SCAN", "program": "our DFT code", "energy_above_hull_meV_per_atom": 108, "magnetic_order": "none"}, "notes_on_the_results": {"notes": ["By Löwdin's projections, Nb1's d orbitals hold 4.39 electrons, and dxy + dx²−y² − (dxz + dyz)/2 − dz² is +0.07, with z along the axis of Vzz; Nb2's d orbitals hold 4.30 electrons, and dxy + dx²−y² − (dxz + dyz)/2 − dz² is −0.05, with z along the axis of Vzz. These counts move charge from anions to cations, so they compare only between sites with like neighbours, and to about 0.03 electron. A positive imbalance makes Vzz more positive, but uneven p orbitals, which aren't counted, often outweigh it.", "At Ni and Sn, a coarser mesh of k-points may change the gradient by up to a quarter, or by 0.04 × 10²¹ V/m² where it is small.", "Where the asymmetry is near 1, Vzz's sign and axis say little."]}, "run_times": {"this_property": ["Our DFT code, r²SCAN single point with electric field gradients (9 atoms, 2,783 k-points): 12 s on 16 vCPUs (AMD EPYC).", "Our DFT code, r²SCAN single point with electric field gradients (9 atoms, 1,458 k-points): 80 s on 4 vCPUs (Intel Xeon).", "Our DFT code, r²SCAN single point (9 atoms, 686 k-points): 57 s on 4 vCPUs (Intel Xeon).", "Together these used 12 vCPU-minutes."]}}